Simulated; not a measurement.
{"formula": "CaVO2", "space_group": "R-3m", "property": "altermagnetism and spin splitting", "method": {"name": "r²SCAN+U (U = 1 eV on V)", "program": "dft", "known_error": "Its classing of a given order agreed with a second analysis for all 137 antiferromagnets in our tests, so it is as sure as the calculated order and structure."}, "notes": ["These values belong to the calculated collinear order, which may well not be the real one, and another order would have others.", "The remaining notes are on the crystal's structure and ground state.", "In our tests on oxides, the gap in r²SCAN with a U missed measured ones by 0.5 eV on average, and was about as often too wide as too narrow.", "r²SCAN+U can choose the wrong magnetic order, or give one to a crystal that really has none."], "caution": "The crystal's structure or ground state is in some doubt; see the notes after the results.", "structure": {"cell": {"a": 3.23, "c": 15.419}, "sites": [["Ca", "3a", 0, 0, 0], ["V", "3b", 0, 0, 0.5], ["O", "6c", 0, 0, 0.2422]], "relaxed_in": "r²SCAN+U (U = 1 eV on V)", "starting_structure": "a calculated one from the Open Quantum Materials Database"}, "values": {"is_altermagnet": false, "largest_spin_moment_within_a_sphere_μB": 2.2}, "ground_state": {"method": "r²SCAN+U", "program": "dft", "energy_above_hull_meV_per_atom": 26, "magnetic_order": "antiferromagnetic"}, "notes_on_the_results": {"notes": ["In the calculated order, spins are opposed in 2/3 of the V–V pairs at 3.23 Å. The real crystal's pattern can be another.", "It isn't an altermagnet, since a translation takes one spin's atoms to the other's, which makes the two spins' bands the same at every k-point. None of the orders that were searched is one.", "The remaining notes are on the crystal's structure and ground state.", "The lowest calculated mixture of competing phases rests on the fitted energy of V, with which that metal's compounds are usually off by 0.1 eV for each of its atoms, and seldom by over 0.3. Alloys and other metal-rich compounds of V are left out in r²SCAN+U, and one of them might lower the mixture.", "In rougher runs, whose k-points may differ, another magnetic order has nearly the lowest one's energy, and a gap in r²SCAN+U that is about 0.3 eV narrower.", "A non-collinear magnetic order, of which none was calculated, is likely to be lower.", "In its magnetic order, a distortion strains the crystal by up to 0.4% and shifts atoms by up to 0.03 Å, which is averaged out in the structure that is given."]}}